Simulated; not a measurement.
{"material": "Pnma Ni₂Ge(100) on Pm-3m ThTe(110)", "family": "joints between two conductors", "design": {"substrate": "ThTe", "film": "Ni2Ge", "fit": 1}, "method": "One abrupt interface between two stoichiometric slabs in vacuum, at 0 K, with the film strained to the substrate. Indices are on the axes of each space group's standard setting. Each crystal was relaxed beforehand in r²SCAN+rVV10 in VASP. The learned potential PET-MAD ranked its faces and endings, and with D3 chose the arrangement, and but for magnetic metals and some other magnets set the film's thinning and inner displacements and each slab's far face, which DFT holds as they are. r²SCAN+rVV10 in our DFT code (PAW, 480 eV, dipole correction) relaxed up to 6 Å on each side of the interface, and the same atoms of each slab alone, for up to three pairs of endings. The values are those of the pair with the highest work of separation less the cost of its two cuts, which is the potential's less what the bare slabs gain in DFT.", "check_against_measurements": {"summary": "The works were compared with published values for 30 pairs. The 6 pairs of solid elements, whose values rest on estimated surface energies, were 0.27 J/m² off (root mean square), but the 24 of a metal on a carbide, nitride or boride, mostly measured as liquid drops and then raised by 28% (the median by which the solid metals' calculated surface energies exceed their liquids' measured surface tensions), were 1.3 J/m² too high on average, and their differences hardly beat predicting none (1.15 against 1.26 J/m²). The work functions of 41 faces, nearly all of elements, were 0.31 eV off, and 0.11 eV too low on average. Works between other compounds, and the distance, are unchecked. About a fifth of the library was added after this comparison: most of its magnets, ordered alloys and semimetals, every crystal of over 24 atoms, and those with Pr, Nd or a noble gas.", "properties": {"work of separation": {"bar": "missed, with an error in a change of 1.18 J/m², against a bar of 0.45 and 1.44 for predicting no change", "least_change_taken_as_resolved": "1.45 J/m²"}, "contact potential": {"bar": "missed, with an error in a change of 0.41 eV, against a bar of 0.30 and 0.82 for predicting no change", "least_change_taken_as_resolved": "0.45 eV"}}}, "warnings": ["Nothing tests how far the two crystals would react in time, or whether this interface could be grown. Other faces, endings or oxygen contents can give very different values."], "substrate": {"formula": "ThTe", "space_group": "Pm-3m", "lattice_lengths_A": [3.852, 3.852, 3.852], "face": "(110)", "cells_in_the_ending": 1, "outer_planes_before_relaxing": "ThTe, ThTe at 2.7 Å", "on_the_relaxed_bare_face": "each element's outermost atom lies at a depth of 0.0 Å for Te and 0.3 Å for Th", "bare_work_function_eV": 2.61}, "film": {"formula": "Ni2Ge", "space_group": "Pnma", "lattice_lengths_A": [5.055, 3.787, 7.165], "face": "(100)", "cells_in_the_ending": 1, "outer_planes_before_relaxing": "Ni, NiGe at 0.7 Å, NiGe at 1.3 Å, Ni at 2.1 Å", "on_the_relaxed_bare_face": "each element's outermost atom lies at a depth of 0.0 Å for Ni and 0.5 Å for Ge", "note": "The lattice lengths are the unstrained crystal's, and the bare levels the strained film's.", "bare_work_function_eV": 4.72}, "fit": "3 cells of Ni₂Ge(100) on 4 of ThTe(110), with [010] along [001], in 83.9 Å² and 130 atoms; the film is strained by +1.7% and +1.4% in the plane and −1.9% along its normal", "values": {"work_of_separation_J_per_m2": 2.62, "shortest_distance_across_A": 2.41, "contact_potential_eV": 2.11}, "standard_errors": {}, "definitions": {"work_of_separation_J_per_m2": "The energy to part the interface into two relaxed slabs, with the film still strained.", "shortest_distance_across_A": "The shortest distance between an atom of the substrate and one of the film.", "contact_potential_eV": "The film's work function less the substrate's, on the bare faces that join."}, "search": ["the learned potential PET-MAD, with D3's dispersion, relaxed 32 placings, and has a work of separation of 2.61 J/m² for this one", "ThTe ends, before relaxing and in one cell of its face, in ThTe, ThTe at 2.7 Å", "Ni₂Ge ends, before relaxing and in one cell of its face, in Ni, NiGe at 0.7 Å, NiGe at 1.3 Å, Ni at 2.1 Å"], "other_endings": [], "bonding": "shortest distance across 2.41 Å (Ni–Te, the film's atom first); contacts within 1.17 times their covalent radii and 0.7 Å of both atoms' shortest: Ni–Te 6.0 per nm² at 2.41–2.69 Å, Ni–Th 14.3 per nm² at 2.74–3.51 Å, Ge–Th 7.1 per nm² at 2.97–3.53 Å, Ge–Te 1.2 per nm² at 2.99 Å", "structure": {"cell_A": [[3.852, 0.0, 0.0], [0.0, 21.79, 0.0], [0.0, 0.0, 38.4]], "symbols": "Th Te Th Te Th Te Th Te Th Te Th Te Th Te Th Te Th Te Th Te Th Te Th Te Th Te Th Te Th Te Th Te Th Te Th Te Th Te Th Te Ni Ni Ge Ge Ni Ni Ni Ni Ge Ge Ni Ni Ni Ni Ge Ge Ni Ni Ni Ni Ge Ge Ni Ni Ni Ni Ge Ge Ni Ni Ni Ni Ge Ge Ni Ni Ni Ni Ge Ge Ni Ni Ni Ni Ge Ge Ni Ni Ni Ni Ge Ge Ni Ni Ni Ni Ge Ge Ni Ni Ni Ni Ge Ge Ni Ni Ni Ni Ge Ge Ni Ni Ni Ni Ge Ge Ni Ni Ni Ni Ge Ge Ni Ni Ni Ni Ge Ge Ni Ni", "substrate_atoms": 40, "positions_from_the_learned_potential_A": [[3.84, 0.01, 7.31], [1.92, 2.73, 6.97], [3.85, 2.73, 9.79], [1.92, 0.0, 9.85], [0.0, 0.0, 12.53], [1.93, 2.72, 12.53], [0.0, 2.72, 15.16], [1.93, 21.78, 15.28], [0.01, 0.18, 18.13], [1.93, 2.84, 17.77], [3.84, 5.46, 7.31], [1.92, 8.18, 6.97], [3.85, 8.17, 9.79], [1.92, 5.45, 9.85], [0.0, 5.45, 12.53], [1.93, 8.17, 12.53], [0.0, 8.18, 15.15], [1.93, 5.46, 15.19], [0.0, 5.44, 17.97], [1.93, 8.13, 17.73], [3.84, 10.9, 7.31], [1.92, 13.63, 6.97], [3.85, 13.62, 9.79], [1.92, 10.9, 9.85], [0.0, 10.9, 12.53], [1.93, 13.62, 12.53], [0.0, 13.61, 15.14], [1.92, 10.87, 15.25], [0.02, 10.79, 18.52], [1.93, 13.51, 17.65], [3.84, 16.35, 7.31], [1.92, 19.07, 6.97], [3.85, 19.07, 9.79], [1.92, 16.34, 9.85], [0.0, 16.34, 12.53], [1.93, 19.07, 12.53], [0.0, 19.05, 15.23], [1.93, 16.35, 15.33], [0.0, 16.29, 18.41], [1.93, 19.1, 17.88], [0.01, 10.25, 31.43], [0.01, 14.94, 30.8], [0.01, 12.58, 30.99], [1.93, 8.97, 30.96], [1.93, 11.3, 30.27], [1.93, 13.73, 29.72], [0.01, 9.6, 29.14], [0.01, 12.12, 28.6], [0.01, 14.5, 28.46], [1.93, 10.8, 28.02], [1.93, 8.44, 27.82], [1.93, 13.19, 27.21], [0.01, 10.08, 26.73], [0.01, 14.83, 26.08], [0.01, 12.44, 25.96], [1.93, 8.81, 25.51], [1.93, 11.2, 25.39], [1.93, 13.69, 24.78], [0.01, 9.57, 24.27], [0.01, 12.07, 23.63], [0.01, 14.45, 23.58], [1.94, 10.83, 23.06], [1.93, 8.45, 22.96], [1.94, 13.21, 22.37], [0.01, 10.13, 21.77], [0.01, 14.94, 21.31], [0.01, 12.62, 20.97], [1.94, 8.92, 20.65], [1.94, 11.27, 20.52], [1.94, 13.82, 20.04], [0.01, 2.99, 31.43], [0.01, 7.68, 30.8], [0.01, 5.32, 30.99], [1.93, 1.7, 30.96], [1.93, 4.03, 30.27], [1.93, 6.47, 29.72], [0.01, 2.33, 29.14], [0.01, 4.85, 28.6], [0.01, 7.23, 28.46], [1.93, 3.54, 28.02], [1.93, 1.18, 27.82], [1.93, 5.92, 27.21], [0.01, 2.81, 26.73], [0.01, 7.57, 26.08], [0.01, 5.18, 25.96], [1.93, 1.55, 25.51], [1.93, 3.94, 25.39], [1.93, 6.42, 24.73], [0.01, 2.32, 24.24], [0.01, 4.82, 23.58], [0.01, 7.19, 23.5], [1.94, 3.57, 23.0], [1.93, 1.18, 22.93], [1.94, 5.97, 22.24], [0.01, 2.87, 21.68], [0.01, 7.63, 21.19], [0.01, 5.23, 20.94], [1.94, 1.59, 20.59], [1.94, 4.0, 20.18], [1.94, 6.55, 19.82], [0.01, 17.52, 31.43], [0.01, 0.42, 30.8], [0.01, 19.84, 30.99], [1.93, 16.23, 30.96], [1.93, 18.56, 30.27], [1.93, 20.99, 29.72], [0.01, 16.86, 29.14], [0.01, 19.38, 28.6], [0.01, 21.76, 28.46], [1.93, 18.07, 28.02], [1.93, 15.7, 27.82], [1.93, 20.45, 27.21], [0.01, 17.34, 26.73], [0.01, 0.3, 26.08], [0.01, 19.71, 25.96], [1.93, 16.07, 25.51], [1.93, 18.46, 25.39], [1.94, 20.96, 24.73], [0.01, 16.87, 24.26], [0.01, 19.35, 23.62], [0.01, 21.71, 23.5], [1.94, 18.12, 23.01], [1.93, 15.73, 23.0], [1.93, 20.46, 22.26], [0.01, 17.45, 21.71], [0.01, 0.34, 21.19], [0.01, 19.77, 20.86], [1.93, 16.15, 20.67], [1.94, 18.5, 20.36], [1.94, 21.03, 19.84]], "relaxed_positions_A": [[3.84, 0.01, 7.31], [1.92, 2.73, 6.97], [3.85, 2.73, 9.79], [1.92, 0.0, 9.85], [0.0, 0.0, 12.53], [1.93, 2.72, 12.53], [0.0, 2.75, 15.22], [1.93, 21.79, 15.25], [0.0, 0.15, 18.12], [1.93, 2.83, 17.85], [3.84, 5.46, 7.31], [1.92, 8.18, 6.97], [3.85, 8.17, 9.79], [1.92, 5.45, 9.85], [0.0, 5.45, 12.53], [1.93, 8.17, 12.53], [0.0, 8.19, 15.23], [1.93, 5.48, 15.2], [0.0, 5.45, 18.02], [1.93, 8.19, 17.8], [3.84, 10.9, 7.31], [1.92, 13.63, 6.97], [3.85, 13.62, 9.79], [1.92, 10.9, 9.85], [0.0, 10.9, 12.53], [1.93, 13.62, 12.53], [0.0, 13.62, 15.21], [1.93, 10.9, 15.21], [0.0, 10.88, 18.54], [1.93, 13.56, 17.7], [3.84, 16.35, 7.31], [1.92, 19.07, 6.97], [3.85, 19.07, 9.79], [1.92, 16.34, 9.85], [0.0, 16.34, 12.53], [1.93, 19.07, 12.53], [0.0, 19.07, 15.34], [1.93, 16.35, 15.28], [0.0, 16.29, 18.48], [1.93, 19.07, 17.95], [0.01, 10.22, 31.51], [0.01, 14.9, 30.88], [0.01, 12.54, 31.07], [1.93, 8.93, 31.04], [1.93, 11.26, 30.36], [1.93, 13.69, 29.81], [0.01, 9.56, 29.23], [0.01, 12.08, 28.69], [0.01, 14.46, 28.54], [1.93, 10.77, 28.1], [1.93, 8.4, 27.91], [1.93, 13.15, 27.29], [0.01, 10.04, 26.81], [0.01, 14.79, 26.17], [0.01, 12.4, 26.05], [1.93, 8.77, 25.6], [1.93, 11.16, 25.48], [1.93, 13.69, 24.85], [0.01, 9.47, 24.33], [0.01, 12.0, 23.74], [0.01, 14.38, 23.62], [1.93, 10.77, 23.14], [1.93, 8.38, 23.0], [1.93, 13.11, 22.43], [0.01, 10.06, 21.86], [0.01, 14.89, 21.35], [0.01, 12.56, 21.05], [1.93, 8.88, 20.71], [1.93, 11.2, 20.59], [1.93, 13.76, 20.1], [0.01, 2.95, 31.51], [0.01, 7.64, 30.88], [0.01, 5.28, 31.07], [1.93, 1.67, 31.04], [1.93, 4.0, 30.36], [1.93, 6.43, 29.81], [0.01, 2.29, 29.23], [0.01, 4.82, 28.69], [0.01, 7.2, 28.54], [1.93, 3.5, 28.1], [1.93, 1.14, 27.91], [1.93, 5.89, 27.29], [0.01, 2.77, 26.81], [0.01, 7.53, 26.17], [0.01, 5.14, 26.05], [1.93, 1.51, 25.6], [1.93, 3.9, 25.48], [1.93, 6.42, 24.78], [0.01, 2.22, 24.31], [0.01, 4.75, 23.66], [0.01, 7.12, 23.56], [1.93, 3.51, 23.1], [1.93, 1.12, 22.98], [1.93, 5.86, 22.27], [0.01, 2.79, 21.76], [0.01, 7.57, 21.27], [0.01, 5.16, 20.99], [1.93, 1.51, 20.65], [1.93, 3.93, 20.28], [1.93, 6.55, 19.84], [0.01, 17.48, 31.51], [0.01, 0.38, 30.88], [0.01, 19.81, 31.07], [1.93, 16.19, 31.04], [1.93, 18.52, 30.36], [1.93, 20.96, 29.81], [0.01, 16.82, 29.23], [0.01, 19.34, 28.69], [0.01, 21.72, 28.54], [1.93, 18.03, 28.1], [1.93, 15.66, 27.91], [1.93, 20.41, 27.29], [0.01, 17.3, 26.81], [0.01, 0.27, 26.17], [0.01, 19.67, 26.05], [1.93, 16.04, 25.6], [1.93, 18.43, 25.48], [1.93, 20.95, 24.78], [0.01, 16.77, 24.33], [0.01, 19.29, 23.72], [0.01, 21.65, 23.53], [1.93, 18.05, 23.11], [1.93, 15.66, 23.04], [1.93, 20.36, 22.3], [0.01, 17.4, 21.8], [0.01, 0.27, 21.23], [0.01, 19.71, 20.95], [1.93, 16.1, 20.73], [1.93, 18.45, 20.44], [1.93, 20.99, 19.83]], "largest_force_eV_per_A": 0.06}, "run_times": ["structure search with the learned potential PET-MAD and D3 (130 atoms): 206 s on 16 vCPUs (AMD EPYC).", "r²SCAN+rVV10 relaxation of a slab in our DFT code, 3 runs (40 to 130 atoms): 65 to 1,356 s each on 16 vCPUs (AMD EPYC, Intel Xeon).", "r²SCAN+rVV10 single point of a slab in our DFT code, 3 runs (40 to 130 atoms): 65 to 486 s each on 16 vCPUs (Intel Xeon)."]}